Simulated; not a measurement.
{"formula": "PbSbO2Cl", "space_group": "Cmcm", "property": "lattice thermal conductivity", "of": {"temperature_K": 300}, "method": {"name": "the phonons' Boltzmann equation with three-phonon, four-phonon and isotope scattering, and wave-like tunnelling between branches, on forces from r²SCAN", "program": "The DFT code, phono3py 4.13 and FourPhonon 1.3, with our own scripts for the force constants", "known_error": "In our test of r²SCAN near 300 K on 7 crystals with such strongly damped phonons, it was typically a factor of 1.4 from the measured value, and mostly too low."}, "notes": ["The conductivity is a mean over directions, for the perfect lattice as it is at 0 K, whether or not that survives to this temperature.", "The force constants were fitted to the forces in 128 randomly displaced supercells, with Born charges found by perturbation theory with r²SCAN.", "The strongest bonds set the cubic forces' share, which says little of a loosely held atom.", "The carriers' medians are weighted by the heat that each mode carries, and that of the free path needn't be the product of the other two. These medians follow whichever modes still carry the heat, so more scattering can raise them.", "The carriers' speed along a direction is only its part that way, and the figures that name no direction are of the mean.", "Branches are counted from the lowest at each wavevector.", "The phonons' mesh has 990 wavevectors, and a listed mode's share of the heat is that of all its equivalent wavevectors together. The modes nearest Γ also stand for the longer waves that the mesh misses, so their shares, and those of the lowest frequencies, depend on the mesh.", "Tunnelling between branches is in the conductivity, and is left out of the shares of the heat and of the medians.", "Wavevectors q are in the reciprocal axes of the conventional cell. After ≡ comes the shortest equivalent one.", "The vibrations are calculated without spin–orbit coupling, which can shift them with such heavy atoms.", "The remaining notes are on the crystal's structure and ground state.", "The gap in r²SCAN is typically 20 to 30% too narrow, by our tests.", "With spin–orbit coupling a gap in r²SCAN is usually too narrow, so it needn't be nearer the real one than the gap without."], "caution": "Some of these results are doubtful; see the notes after them.", "structure": {"cell": {"a": 5.632, "b": 12.356, "c": 5.457}, "sites": [["Pb", "4c", 0, 0.1178, 0.25], ["Sb", "4c", 0, 0.4215, 0.25], ["O", "8e", 0.2741, 0, 0], ["Cl", "4c", 0, 0.7569, 0.25]], "relaxed_in": "r²SCAN", "starting_structure": "a measured one from the Crystallography Open Database"}, "values": {"conductivity_W_per_m_K": 1.8, "conductivity_by_axis_W_per_m_K": {"a": 1.7, "b": 0.77, "c": 3.0}, "isotopically_pure_conductivity_W_per_m_K": 1.8, "conductivity_in_100_nm_grains_W_per_m_K": 1.6, "conductivity_by_axis_within_one_100_nm_grain_W_per_m_K": {"a": 1.5, "b": 0.59, "c": 2.7}, "frequency_below_which_heat_is_carried_in_100_nm_grains_cm-1": {"50%": 58, "90%": 366}, "percent_of_heat_by_the_lowest_three_branches_in_100_nm_grains": 50, "lattice_thermal_diffusivity_mm2_per_s": 0.94, "isochoric_heat_capacity_MJ_per_m3_K": 1.92, "heat_carriers": {"median_free_path_nm": 5.4, "median_speed_km_per_s": 1.8, "median_lifetime_ps": 4.2, "percent_of_heat_capacity_that_carries_half_the_heat": 4.1}, "heat_carriers_along_the_best_direction": {"median_speed_km_per_s": 1.8, "median_lifetime_ps": 2.5, "percent_of_heat_capacity_that_carries_half_the_heat": 4.3}, "heat_carriers_along_the_worst_direction": {"median_speed_km_per_s": 1.2, "median_lifetime_ps": 11, "percent_of_heat_capacity_that_carries_half_the_heat": 0.24}, "frequency_below_which_heat_is_carried_cm-1": {"50%": 50, "90%": 346}, "percent_of_heat_by_frequency_cm-1": {"0 to 50": 49, "50 to 100": 18, "100 to 150": 5, "150 to 200": 3, "200 to 250": 6, "250 to 300": 5, "300 to 350": 4, "350 to 400": 4, "400 to 450": 2, "over 450": 3}, "percent_of_heat_by_branch": {"1": 18, "2": 23, "3": 17, "4": 2, "5": 1, "6": 2, "7 to 30": 38}, "modes_that_carry_the_most_heat": [{"branch": 3, "at": "q = (0, 0, 1/11)", "equivalent_wavevectors": 2, "frequency_cm-1": 27, "speed_km_per_s": 4.7, "lifetime_ps": 19, "percent_of_heat": 2.0}, {"branch": 3, "at": "q = (0, 1/5, 0)", "equivalent_wavevectors": 2, "frequency_cm-1": 15, "speed_km_per_s": 2.8, "lifetime_ps": 39, "percent_of_heat": 1.4}, {"branch": 3, "at": "q = (0, 1/5, 1/11)", "equivalent_wavevectors": 4, "frequency_cm-1": 30, "speed_km_per_s": 4.1, "lifetime_ps": 9.7, "percent_of_heat": 1.4}, {"branch": 2, "at": "q = (0, 1/5, 0)", "equivalent_wavevectors": 2, "frequency_cm-1": 10, "speed_km_per_s": 1.8, "lifetime_ps": 88, "percent_of_heat": 1.4}, {"branch": 2, "at": "q = (1/9, 0, 0)", "equivalent_wavevectors": 2, "frequency_cm-1": 12, "speed_km_per_s": 1.7, "lifetime_ps": 71, "percent_of_heat": 1.2}, {"branch": 2, "at": "q = (1/9, 1/5, 1/11)", "equivalent_wavevectors": 8, "frequency_cm-1": 25, "speed_km_per_s": 2.4, "lifetime_ps": 13, "percent_of_heat": 1.2}, {"branch": 2, "at": "q = (0, 1/5, 1/11)", "equivalent_wavevectors": 4, "frequency_cm-1": 15, "speed_km_per_s": 1.9, "lifetime_ps": 41, "percent_of_heat": 1.2}, {"branch": 2, "at": "q = (1/9, 0, 1/11)", "equivalent_wavevectors": 4, "frequency_cm-1": 24, "speed_km_per_s": 2.5, "lifetime_ps": 20, "percent_of_heat": 1.1}], "heat_capacity_weighted_anharmonic_linewidth_percent_of_frequency": 4.6, "cubic_forces_at_classical_thermal_displacements_percent_of_harmonic": 15, "four_phonon_percent_of_heat_carrying_phonons_scattering": 12, "tunnelling_percent_of_conductivity": 14}, "ground_state": {"method": "r²SCAN", "program": "dft", "energy_above_hull_meV_per_atom": 0, "magnetic_order": "none"}, "notes_on_the_results": {"notes": ["The conductivity would be 14% higher without four-phonon scattering, and 1% lower in the relaxation-time approximation.", "Our own correction for the longest sound waves, which phono3py's mesh samples poorly, gives 7% of the conductivity.", "The grains' walls are taken to scatter every phonon. The conductivity in grains includes 0.25 W/(m K) of tunnelling, which was calculated again with the walls' scattering added to the modes' widths. The values by axis within one grain include tunnelling.", "Tunnelling isn't calculated again for the mean values without four-phonon scattering and with one isotope of each element, but is held at 0.25 W/(m K).", "By the fitted force constants, the lowest optical mode at Γ is 59 cm⁻¹, moving the atoms mostly along a, with 96% of its kinetic energy on Pb; and the lowest mode of the waves that double the cell, at the zone-boundary point q = (1, 0, 0) ≡ (0, 1, 0), is 28 cm⁻¹, moving the atoms mostly along a, with 65% of its kinetic energy on Pb and 29% on Sb. Under 40 cm⁻¹ the fit can be off by tens of cm⁻¹, and can hide a weak instability. A mode can be low because its atoms are heavy, so these shares needn't show which atom is held most loosely.", "At 300 K its phonons are strongly damped. Heat then also shifts their frequencies, which is left out, and can change the value by a third or more.", "A separate calculation of its harmonic spectrum, by frozen waves, found no imaginary mode at its own wavevectors."]}, "run_times": {"this_property": ["Drawing of randomly displaced supercells: 1 s on 4 vCPUs (AMD EPYC).", "r²SCAN single point, 112 runs: from 9 s (30 atoms, 4 k-points) to 35 s (40 atoms, 2×2×2 k-mesh) on 4 vCPUs (AMD EPYC), summing to 35 min.", "r²SCAN single point, 20 runs: from 9 s (50 atoms, 6 k-points) to 12 s (30 atoms, 18 k-points) on 16 vCPUs (AMD EPYC), summing to 3.5 min.", "r²SCAN DFPT permittivity and Born charges with their ground state (10 atoms, 96 k-points, further k-points of its own for the field's response): 20 s on 16 vCPUs (AMD EPYC).", "phono3py and FourPhonon, phonon Boltzmann transport with three-phonon scattering and randomly sampled four-phonon processes, after a fit of force constants to given forces (10 atoms, 990 three-phonon q-points): 4.0 min on 16 vCPUs (Intel Xeon).", "Together these used 4.4 vCPU-hours."]}}